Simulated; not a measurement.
{"formula": "BaAgRu2O8", "space_group": "C2/m", "property": "magnetic ground state among collinear orders", "method": {"name": "r²SCAN", "program": "dft", "known_error": "On oxides and halides that come out as metals without a U in our tests, it told rightly whether a magnet has a net moment or is an antiferromagnet in 25 of 44, and gave moments to 32 of 38 that have no magnetic order. Its competing phases and elements may have used one too. Put on one zero, their energies agreed within 0.13 meV per atom in nine of ten, but about one magnetic run in fifty ended in another state."}, "notes": ["The moments are spins alone, and a site's is that within a sphere whose radius is about 0.4 of its atom's shortest bond. That holds only a third to three quarters of a 4d or 5d ion's spin.", "A label such as O1 counts that element's sites, in the structure's order.", "The polarisation is averaged over about 0.1 eV.", "Without a U, r²SCAN can turn an insulating oxide or halide with moments into a metal.", "r²SCAN can give a metal moments that are too large, or that the real one lacks, and can choose the wrong order."], "caution": "Some of these results are doubtful; see the notes after them.", "values": {"magnetic_order": "ferromagnetic", "kind_of_order_is_decided_in_this_method": false, "net_moment_μB_per_formula_unit": 3.0, "magnetisation_T": 0.17, "site_moments_μB": {"Ru": 0.6, "O1": 0.15, "O2": 0.15, "O3": 0.11}, "spin_polarisation_at_fermi_level_percent": 100, "whole_band_gap_of_the_insulating_spin_eV": 1.49, "list_of_orders": [{"order": "parallel spins", "energy_meV_per_magnetic_atom": 0}, {"order": "spins opposed in none of the Ru–Ru pairs at 4.19 Å, all at 4.56 Å and none at 5.14 Å", "energy_meV_per_magnetic_atom": 4.0}, {"order": "spins opposed in all of the Ru–Ru pairs at 4.19 Å, all at 4.56 Å and half at 5.14 Å", "energy_meV_per_magnetic_atom": 6.0}, {"order": "spins opposed in none of the Ru–Ru pairs at 4.19 Å, none at 4.56 Å and all at 5.14 Å", "energy_meV_per_magnetic_atom": 6.2}]}, "structure": {"cell": {"a": 8.327, "b": 6.044, "c": 8.076, "beta": 95.94}, "sites": [["Ag", "2a", 0, 0, 0], ["Ba", "2c", 0, 0, 0.5], ["Ru", "4i", 0.3987, 0, 0.2266], ["O", "4i", 0.2656, 0, 0.0459], ["O", "4i", 0.3106, 0, 0.4162], ["O", "8j", -0.0123, 0.2545, 0.7739]], "relaxed_in": "r²SCAN", "starting_structure": "a calculated one from the Alexandria database"}, "ground_state": {"method": "r²SCAN", "program": "dft", "energy_above_hull_meV_per_atom": 92}, "notes_on_the_results": {"notes": ["By their coarse meshes of k-points, the list's energies can be several meV off.", "The magnetic order is undecided, since the lowest states are too close to rank with confidence. One of them has opposed spins and no net moment, and the values are for another.", "This is the lowest state found from 19 collinear starts. The list's distances and energies, per Ru, are from rougher runs with fewer k-points, on the structure relaxed from parallel spins. With the two compared states relaxed and with the full k-points, the best other state lies 2.2 meV per Ru higher. The list leaves out further states, from +7.6 up.", "It is a half-metal, with its gap in the minority spin.", "The ground state leaves out spin–orbit coupling, which is strong on Ru, and can change or remove the moments, and with them the order and any gap."]}}